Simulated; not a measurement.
{"formula": "ScCoCu", "space_group": "Imma", "property": "plasma frequency and Fermi velocity", "method": {"name": "r²SCAN", "program": "The DFT code and BoltzTraP2 26.3.1", "known_error": "In our tests on 28 metals, its plasma frequencies missed the measured ones by 13% in the median and were mostly too high, most of all in the magnets Fe and FeSn, at 1.7 and 2.6 times the measured."}, "notes": ["BoltzTraP2 interpolated the bands from 2744 irreducible k-points. The sums over the Fermi surface are at 300 K, without spin–orbit coupling. The plasma frequency is Drude's, unscreened. All electrons are taken to have one mean free path λ, which isn't calculated. Correlations that make electrons heavier are left out.", "These are the figures of the magnetic order that is given, and can change much with that order.", "The remaining notes are on the crystal's structure and ground state.", "r²SCAN puts the magnetic metals Cr, Fe and Co too low in energy beside many of their compounds, so one that has been made can seem unstable, most of all where that element is among its competing phases.", "r²SCAN can give a metal moments that are too large, or that the real one lacks, and can choose the wrong order."], "structure": {"cell": {"a": 4.868, "b": 4.815, "c": 7.264}, "sites": [["Sc", "4e", 0, 0.25, 0.6274], ["Co", "4a", 0, 0, 0], ["Cu", "4c", 0.25, 0.25, 0.25]], "relaxed_in": "r²SCAN", "starting_structure": "a calculated one from the Alexandria database"}, "values": {"plasma_frequency_eV": 3.55, "rms_fermi_velocity_1e5_m_per_s": 3.81, "resistivity_times_mean_free_path_1e-16_ohm_m2": 15.6, "lowest_plasma_frequency_eV": 3.41, "highest_plasma_frequency_eV": 3.62, "resistivity_times_mean_free_path_along_best_axis_1e-16_ohm_m2": 15.1, "resistivity_times_mean_free_path_along_worst_axis_1e-16_ohm_m2": 16.6, "spin_polarisation_of_current_percent": 35}, "ground_state": {"method": "r²SCAN", "program": "dft", "energy_above_hull_meV_per_atom": 43, "magnetic_order": "ferromagnetic"}, "notes_on_the_results": {"notes": ["The plasma frequency is 3.62 eV along c, 3.61 along a and 3.41 along b, with a root mean square of 3.55.", "The resistivity times λ is 15.1 × 10⁻¹⁶ Ω m² along c, 15.3 along a and 16.6 along b, with a harmonic mean of 15.6.", "The mean plasma frequency is 2.91 eV for the majority spin and 2.02 eV for the minority spin, which add in squares. In these sums the two spins have 0.26 and 0.21 states per eV and atom, with root-mean-square velocities of 4.24 and 3.21 × 10⁵ m/s. With one relaxation time, the current's spin polarisation is 35%, in favour of the majority spin."]}, "run_times": {"this_property": ["r²SCAN single point with band energies, 11 runs (6 atoms, 1,024 k-points, spin-polarised): from 16 s (bands at 369 k-points) to 23 s (bands at 686 k-points) on 16 vCPUs (AMD EPYC), summing to 3.5 min.", "BoltzTraP2, band interpolation and Boltzmann transport, 4 runs (6 atoms, 11 bands): from 6 s (171 irreducible k-points) to 53 s (2,744 irreducible k-points) on 4 vCPUs (AMD EPYC), summing to 78 s.", "Together these used 61 vCPU-minutes."]}}